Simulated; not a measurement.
{"formula": "Y2SnP", "space_group": "R-3m", "property": "plasma frequency and Fermi velocity", "method": {"name": "r²SCAN+rVV10", "program": "The DFT code and BoltzTraP2 26.3.1", "known_error": "In our tests on 28 metals, its plasma frequencies missed the measured ones by 13% in the median and were mostly too high, most of all in the magnets Fe and FeSn, at 1.7 and 2.6 times the measured."}, "notes": ["BoltzTraP2 interpolated the bands from 264 irreducible k-points. The sums over the Fermi surface are at 300 K, without spin–orbit coupling. The plasma frequency is Drude's, unscreened. All electrons are taken to have one mean free path λ, which isn't calculated. Correlations that make electrons heavier are left out."], "structure": {"cell": {"a": 3.955, "c": 22.796}, "sites": [["Y", "6c", 0, 0, 0.2367], ["Sn", "3a", 0, 0, 0], ["P", "3b", 0, 0, 0.5]], "relaxed_in": "r²SCAN+rVV10", "starting_structure": "a calculated one from the Alexandria database"}, "values": {"plasma_frequency_eV": 3.68, "rms_fermi_velocity_1e5_m_per_s": 6.57, "resistivity_times_mean_free_path_1e-16_ohm_m2": 24.5, "lowest_plasma_frequency_eV": 2.31, "highest_plasma_frequency_eV": 4.19, "resistivity_times_mean_free_path_along_best_axis_1e-16_ohm_m2": 19.7, "resistivity_times_mean_free_path_along_worst_axis_1e-16_ohm_m2": 48.6}, "ground_state": {"method": "r²SCAN+rVV10", "program": "dft", "energy_above_hull_meV_per_atom": 74, "magnetic_order": "none"}, "notes_on_the_results": {"notes": ["The plasma frequency is 4.19 eV in the ab plane and 2.31 along c, with a root mean square of 3.68. On their own k-mesh, these sums have 0.31 states per eV and atom at the Fermi level.", "The resistivity times λ is 19.7 × 10⁻¹⁶ Ω m² in the ab plane and 48.6 along c, with a harmonic mean of 24.5."]}, "run_times": {"this_property": ["r²SCAN+rVV10 single point with band energies, 3 runs (4 atoms, 400 k-points): from 9 s (bands at 264 k-points) to 15 s (bands at 80 k-points) on 4 vCPUs (AMD EPYC), summing to 33 s.", "BoltzTraP2, band interpolation and Boltzmann transport, 2 runs (4 atoms, 4 bands): 4 s (80 irreducible k-points) and 5 s (264 irreducible k-points) on 4 vCPUs (AMD EPYC).", "Together these used 2.8 vCPU-minutes."]}}